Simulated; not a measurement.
{"formula": "AgTe", "space_group": "Pnma", "property": "Bader charges", "method": {"name": "r²SCAN+rVV10, with Bader's analysis of the density", "program": "our DFT code", "known_error": "In our tests on over 100 crystals, our DFT code's and VASP's mean charges of an element differed by 0.01 e in the median, and by about 0.3 e at most, in perchlorates, where our DFT code's match a calculation with all the electrons."}, "notes": ["Sites are numbered by element in the order of the structure's list, and are given only where an element's atoms differ by 0.05 e or more.", "A Bader charge is not an oxidation state: in a salt it's usually smaller, and in an alloy it also counts how the atoms share the space.", "Our own script averages the atoms' charges, and gives any maximum of the density on a bond between two like atoms of a non-metal or metalloid to those atoms.", "The values leave out spin–orbit coupling.", "The remaining notes are on the crystal's structure and ground state.", "r²SCAN+rVV10 puts Cu's and Ag's filled d levels too high, so such a compound's gap is typically 0.6 to 1.1 eV too narrow, and can close."], "caution": "The crystal's structure or ground state is in some doubt; see the notes after the results.", "structure": {"cell": {"a": 19.889, "b": 8.942, "c": 4.656}, "sites": [["Ag", "4c", 0.0579, 0.25, 0.2106], ["Ag", "4c", 0.3457, 0.25, 0.2152], ["Ag", "8d", 0.0688, 0.0039, 0.6088], ["Te", "4c", 0.2402, 0.25, 0.8106], ["Te", "4c", 0.4747, 0.25, 0.7989], ["Te", "8d", 0.1586, 0.0227, 0.069]], "relaxed_in": "r²SCAN+rVV10", "starting_structure": "a measured one from the Crystallography Open Database"}, "values": {"mean_charges_e": {"Ag": 0.16, "Te": -0.16}, "charges_of_unlike_sites_e": {"Te1": 0.08, "Te2": -0.33, "Te3": -0.21}, "mean_basin_volumes_Å3": {"Ag": 20.5, "Te": 31.3}}, "ground_state": {"method": "r²SCAN+rVV10", "program": "our DFT code", "energy_above_hull_meV_per_atom": 8, "magnetic_order": "none"}, "notes_on_the_results": {"notes": ["The remaining notes are on the crystal's structure and ground state.", "Learned potentials relaxed some other structures of this formula and put them higher, and DFT didn't calculate them, so one may still be lower."]}, "run_times": {"this_property": ["Our DFT code, r²SCAN+rVV10 single point with Bader charges (32 atoms, 48 k-points): 63 s on 16 vCPUs (AMD EPYC)."]}}